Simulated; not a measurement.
{"formula": "Ta2O5", "space_group": "Pmmn", "property": "elastic stiffness", "method": {"name": "r²SCAN, from the stresses under strains of about 1% with the atoms relaxed, at 0 K", "program": "dft", "known_error": "In our tests of r²SCAN on semiconductors and insulators without moments, the bulk modulus was typically 6% from the measured one (167 crystals), and the shear modulus 4%, mostly too high (57)."}, "notes": ["The constants are the independent ones, in Voigt's notation, with x along a and y in the plane of a and b.", "The first three moduli are a polycrystal's, as Hill's means of Reuss's and Voigt's bounds, and they give the sound speeds and the Debye temperature. The hydrostatic bulk modulus is a single crystal's, in the limit of zero pressure. The minimum conductivity is Cahill's estimate of what vibrations alone would carry in the same solid fully disordered, at high temperature, and isn't the crystal's.", "An elastically stable crystal can still have unstable vibrations.", "The values leave out spin–orbit coupling.", "The remaining notes are on the crystal's structure and ground state.", "The gap in r²SCAN is typically 20 to 30% too narrow, by our tests."], "caution": "Some of these results are doubtful; see the notes after them.", "values": {"bulk_modulus_GPa": 215, "shear_modulus_GPa": 61.5, "young_modulus_GPa": 168, "poisson_ratio": 0.37, "elastically_stable": true, "elastic_constants_GPa": {"C11": 374, "C12": 197, "C13": 93.6, "C22": 371, "C23": 122, "C33": 371, "C44": 61.8, "C55": 65.6, "C66": 17.8}, "density_g_per_cm3": 7.59, "hydrostatic_bulk_modulus_GPa": 213, "bulk_modulus_bounds_GPa": [213, 216], "shear_modulus_bounds_GPa": [47.1, 75.9], "universal_anisotropy_index": 3.1, "bulk_over_shear_modulus": 3.49, "young_moduli_along_x_y_z_GPa": [267, 252, 328], "linear_compressibilities_along_x_y_z_per_TPa": [1.54, 1.25, 1.89], "longitudinal_sound_speed_km_per_s": 6.25, "transverse_sound_speed_km_per_s": 2.85, "mean_sound_speed_km_per_s": 3.21, "debye_temperature_K": 398, "minimum_lattice_thermal_conductivity_W_per_m_K": 1.2}, "measured": ["Measured on Ta2O5 (phase not stated): Poisson's ratio 0.29 (film).", "Measured on Ta2O5 (phase not stated): Poisson's ratio 0.23 (deposited film).", "Measured on Ta2O5 (amorphous): Young's modulus 140 GPa (film).", "Measured on Ta2O5 (phase not stated): Young's modulus 133 GPa (film, dual ion beam sputtered).", "Measured on Ta2O5 (amorphous): Young's modulus 140 GPa (500 nm thick deposited film, nanoindentation).", "Measured on Ta2O5 (phase not stated): density 8.2 g/cm³ (printed as specific gravity).", "Measured on Ta2O5 (rhombic): density 8.2 g/cm³.", "Measured on Ta2O5 (phase not stated): longitudinal speed of sound 4.8 km/s (textured sputtered film, surface acoustic waves).", "Measured on Ta2O5 (phase not stated): longitudinal speed of sound 4.8 km/s (textured polycrystalline sputtered film).", "Measured on Ta2O5 (phase not stated): shear modulus 58 GPa (effective C44 of textured sputtered film, surface acoustic waves).", "Measured on Ta2O5 (phase not stated): transverse speed of sound 2.6 km/s (textured sputtered film, surface acoustic waves).", "Measured on Ta2O5 (phase not stated): transverse speed of sound 2.6 km/s (textured polycrystalline sputtered film)."], "structure": {"origin_choice": 2, "cell": {"a": 3.837, "b": 13.004, "c": 3.876}, "sites": [["Ta", "4e", 0.25, 0.1041, 0.0299], ["O", "2a", 0.25, 0.25, 0.0062], ["O", "4e", 0.25, 0.1008, 0.5095], ["O", "4e", 0.25, 0.5649, 0.9973]], "relaxed_in": "r²SCAN", "starting_structure": "a calculated one from the Materials Project"}, "ground_state": {"method": "r²SCAN", "program": "dft", "energy_above_hull_meV_per_atom": 14, "magnetic_order": "none"}, "notes_on_the_results": {"notes": ["The crystal is so anisotropic that its polycrystal's shear modulus, and what follows from that, is only a rough guide.", "The remaining notes are on the crystal's structure and ground state.", "The crystal lies 14 meV per atom above another structure of this formula, one built by analogy with a form of Nb₂O₅, in space group C2/c."]}, "run_times": {"this_property": ["r²SCAN relaxation in a fixed cell for the elastic constants, 7 runs (14 atoms, 112 k-points): from 7 s (1 step) to 15 s (10 steps) on 16 vCPUs, summing to 77 s."]}}